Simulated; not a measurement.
{"formula": "TlPaS3", "space_group": "R-3", "property": "Bader charges", "method": {"name": "r²SCAN+rVV10, with Bader's analysis of the density", "program": "our DFT code", "known_error": "In our tests on over 100 crystals, our DFT code's and VASP's mean charges of an element differed by 0.01 e in the median, and by about 0.3 e at most, in perchlorates, where our DFT code's match a calculation with all the electrons."}, "notes": ["A Bader charge is not an oxidation state: in a salt it's usually smaller, and in an alloy it also counts how the atoms share the space.", "Our own script averages the atoms' charges, and gives any maximum of the density on a bond between two like atoms of a non-metal or metalloid to those atoms.", "The values leave out spin–orbit coupling.", "The remaining notes are on the crystal's structure and ground state.", "Few compounds of Pa have been made, so a missing competing phase is likelier than usual.", "Without spin–orbit coupling, a narrow gap in r²SCAN+rVV10 of a compound of Sb, Te, Hg or Tl can be too wide as well as too narrow.", "With spin–orbit coupling a gap in r²SCAN+rVV10 is usually too narrow, so it needn't be nearer the real one than the gap without."], "structure": {"cell": {"a": 7.067, "c": 20.502}, "sites": [["Tl", "6c", 0, 0, 0.1357], ["Pa", "6c", 0, 0, 0.3367], ["S", "18f", 0.0064, 0.3999, 0.9262]], "relaxed_in": "r²SCAN+rVV10", "starting_structure": "a calculated one from the Open Quantum Materials Database"}, "values": {"mean_charges_e": {"Tl": 0.68, "Pa": 2.35, "S": -1.01}, "mean_basin_volumes_Å3": {"Tl": 31.3, "Pa": 19.1, "S": 32.1}}, "ground_state": {"method": "r²SCAN+rVV10", "program": "our DFT code", "energy_above_hull_meV_per_atom": 0, "magnetic_order": "none"}, "run_times": {"this_property": ["Our DFT code, r²SCAN+rVV10 single point with Bader charges (10 atoms, 162 k-points): 60 s on 4 vCPUs (Intel Xeon)."]}}